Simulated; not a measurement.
{"formula": "Cs2TlLaO4", "space_group": "I-4", "property": "relaxed structure and formation energy", "method": {"name": "r²SCAN+rVV10", "program": "dft"}, "notes": ["A learned potential took the relaxation's first steps, and DFT finished it. No distortion of lower symmetry was looked for, except any that an order of spins or orbitals brings, so the crystal may be unstable against one.", "The values with spin–orbit coupling rest on a further run, with no atom moved. All the others leave it out.", "The hull is built from a list of measured and predicted phases of these elements, in the same method. Most of those were relaxed by a learned potential and then loosely by DFT, which in a few left the potential's cell as it was.", "Without spin–orbit coupling, which lowers free atoms of Tl, Pb, Bi and Po, the cohesive energy is too high.", "A label such as Cs1 counts that element's sites, in the structure's order.", "Our list of phases has no other structure of this formula, so none was compared.", "The gap in r²SCAN+rVV10 is typically 20 to 30% too narrow, by our tests."], "structure": {"cell": {"a": 6.622, "c": 8.391}, "sites": [["Cs", "2a", 0, 0, 0], ["Cs", "2c", 0, 0.5, 0.25], ["Tl", "2b", 0, 0, 0.5], ["La", "2d", 0, 0.5, 0.75], ["O", "8g", 0.155, 0.2455, 0.6161]], "relaxed_in": "r²SCAN+rVV10", "before_relaxation": {"source": "a calculated one from the Alexandria database", "space_group": "I-4", "cell": {"a": 6.606, "c": 9.223}, "sites": [["Cs", "2a", 0, 0, 0], ["Cs", "2c", 0, 0.5, 0.25], ["Tl", "2b", 0, 0, 0.5], ["La", "2d", 0, 0.5, 0.75], ["O", "8g", 0.146, 0.2458, 0.6206]]}}, "values": {"formation_energy_eV_per_atom": -1.936, "energy_above_hull_meV_per_atom": 82, "cohesive_energy_eV_per_atom": 4.38, "band_gap_eV": 2.35, "gap_is_direct": false, "least_direct_gap_eV": 2.73, "density_g_per_cm3": 6.07, "volume_Å3_per_atom": 23.0, "magnetic_order": "none", "formation_energy_with_spin_orbit_eV_per_atom": -1.93, "band_gap_with_spin_orbit_eV": 2.33, "least_direct_gap_with_spin_orbit_eV": 2.69, "dimensions_of_bonding": 3, "is_polar": false, "nearest_neighbours_Å": {"Tl–O": 2.16, "La–O": 2.27, "Cs–O": 3.0}, "neighbours": {"Cs1": "8 O (4 at 3.00 and 4 at 3.75 Å)", "Cs2": "8 O (4 at 3.02 and 4 at 3.65 Å)", "Tl": "4 O at 2.16 Å [TlO₄ tetrahedron, angles 102 to 126°]", "La": "4 O at 2.27 Å [LaO₄ tetrahedron, angles 104 to 121°]", "O": "1 Tl at 2.16 Å, 1 La at 2.27 Å and 4 Cs (2 at 3.00 to 3.02 and 2 at 3.65 to 3.75 Å)"}, "shortest_distances_of_other_pairs_Å": {"Cs–Cs": 3.92, "Cs–Tl": 3.92, "Cs–La": 3.92, "Tl–La": 3.92}, "lowest_mixture_of_other_formulas": [{"formula": "Cs3TlO3", "space_group": "P2_1/c", "share_of_atoms": 0.438, "formation_energy_eV_per_atom": -1.287, "structure_is_from": "the Materials Project"}, {"formula": "La2O3", "space_group": "P-3m1", "share_of_atoms": 0.312, "formation_energy_eV_per_atom": -3.738, "structure_is_from": "the Materials Project"}, {"formula": "CsTlO2", "space_group": "P6_3/mmc", "share_of_atoms": 0.25, "formation_energy_eV_per_atom": -1.145, "structure_is_from": "the Materials Project"}], "energy_above_that_mixture_meV_per_atom": 82}, "notes_on_the_results": {"notes": ["Through its 4 O, Tl shares corners with 4 La. Through its 4 O, La shares corners with 4 Tl. That count leaves out Cs.", "The formation energy is relative to bcc Cs, hcp Tl, double hcp La and O₂ molecules.", "No moments survive from a start with parallel spins.", "The band gap is indirect, from the zone-boundary point k = (0.5, 0.5, 0) to Γ. The least direct gap lies at Γ. Here k is in the reciprocal axes of the conventional cell."], "on_the_method": {"known_error": "On compounds with a large volume per atom in our tests, it missed measured formation enthalpies by 0.06 eV per atom and volumes by 1.7% on average. Its competing phases and elements may have used any of our builds. Put on one zero, their energies agreed within 0.13 meV per atom in nine of ten, but about one magnetic run in fifty ended in another state."}}, "run_times": {"relaxation_and_ground_state": ["The learned potential PET-MAD, first guess at the structure, which DFT may not use (8 atoms): 11 s on 4 vCPUs (Intel Xeon).", "r²SCAN+rVV10 single point, 3 runs (8 atoms): from 11 s (192 k-points) to 17 s (4×4×4 k-mesh, spin-polarised) on 4 vCPUs, summing to 39 s.", "r²SCAN+rVV10 relaxation (8 atoms, 4×4×4 k-mesh, 5 steps): 13 s on 4 vCPUs (AMD EPYC).", "r²SCAN+rVV10 single point with band energies, 2 runs (8 atoms, 4×4×4 k-mesh): 19 s (bands at 23 k-points) and 25 s (bands at 75 k-points) on 4 vCPUs (Intel Xeon).", "r²SCAN+rVV10+SOC single point with band energies (8 atoms, 45 k-points, bands at 10 k-points): 14 s on 16 vCPUs (Intel Xeon).", "Together these used 11 vCPU-minutes."]}}